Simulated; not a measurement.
{"formula": "Bi3InSe6", "space_group": "R3m", "property": "Pockels effect", "method": {"name": "r²SCAN perturbation theory for χ⁽²⁾, the Raman tensors and the Born charges, and r²SCAN+rVV10 finite displacements for the vibrations at Γ, in a clamped cell at 0 K and at low optical frequency", "program": "The DFT code, with our own scripts for combining those by Veithen, Gonze and Ghosez's formula", "known_error": "In our tests on three crystals whose gaps in r²SCAN are under 1.5 eV, CdSe's r was 0.9 times the measured one, GaAs's 1.4 times, and CuCl's had the wrong sign."}, "notes": ["r is in Voigt's notation, with x along a and z along c. Symmetry gives the entries that aren't listed, and all change sign in the inverted crystal.", "Each largest value is over all polarisations of the light and directions of the field. The field's sense, which isn't given, is the one that makes r positive, and its parts' signs follow that.", "A field E changes the refractive index n by −n³rE/2.", "If spin–orbit coupling, which this response leaves out, makes the real gap narrower than r²SCAN's is without it, the electrons' response is probably larger, and if it closes or inverts the gap these values don't hold.", "Where a cation has a lone pair, as Pb, Bi and Sn can, r²SCAN can greatly overstate the polar distortion, as it did in PbTiO₃ and Sn₂P₂S₆.", "The tests that give the known error had no compound of Bi.", "The remaining notes are on the crystal's structure and ground state.", "The ground state's two gaps alone don't show whether spin–orbit coupling has inverted the bands.", "Without spin–orbit coupling, the gap in r²SCAN+rVV10 of a compound of Pb, Bi or Po can be far wider than the real one, as it is in PbTe and Bi₂Te₃.", "With spin–orbit coupling a gap in r²SCAN+rVV10 is usually too narrow, unless the bands are inverted, so it needn't be nearer the real one than the gap without."], "values": {"largest_r_pm_per_V": 2.26, "largest_n3r_pm_per_V": 118, "largest_n3r_over_the_permittivity_along_the_field_pm_per_V": 5.41, "of_the_largest_r": {"light_polarised": "at θ = 51° from z and φ = 30° from x", "field": "at θ = 68° from z and φ = −150° from x", "electrons_part_pm_per_V": -0.16, "ions_part_pm_per_V": 2.42, "clamped_permittivity_along_the_field": 60.6, "vibrations_that_give_most": [{"frequency_cm-1": 69, "part_pm_per_V": 1.55, "kinetic_energy": "70% on Se and 29% on Bi"}, {"frequency_cm-1": 137, "part_pm_per_V": 0.7, "kinetic_energy": "95% on Se"}]}, "of_the_largest_n3r": {"light_polarised": "at θ = 68° from z and φ = 30° from x", "field": "at θ = 81° from z and φ = −150° from x", "refractive_index": 3.815, "r_pm_per_V": 2.12, "electrons_part_pm_per_V": -0.24, "ions_part_pm_per_V": 2.36, "vibrations_that_give_most": [{"frequency_cm-1": 69, "part_pm_per_V": 1.85, "kinetic_energy": "70% on Se and 29% on Bi"}, {"frequency_cm-1": 137, "part_pm_per_V": 0.64, "kinetic_energy": "95% on Se"}]}, "of_the_largest_n3r_over_the_permittivity": {"light_polarised": "along c", "field": "along c", "refractive_index": 3.247, "r_pm_per_V": 2.14, "electrons_part_pm_per_V": 0.62, "ions_part_pm_per_V": 1.52, "clamped_permittivity_along_the_field": 13.6, "vibrations_that_give_most": [{"frequency_cm-1": 78, "part_pm_per_V": 0.81, "kinetic_energy": "41% on Se, 35% on Bi and 23% on In"}, {"frequency_cm-1": 191, "part_pm_per_V": 0.46, "kinetic_energy": "55% on Se and 36% on In"}]}, "r_pm_per_V": {"r33": -2.14, "r22": -1.43, "r51": 1.25, "r13": -0.03}, "electrons_parts_pm_per_V": {"r33": -0.62, "r22": 0.11, "r51": -0.26, "r13": -0.17}, "ions_parts_pm_per_V": {"r33": -1.52, "r22": -1.54, "r51": 1.51, "r13": 0.15}, "refractive_indices_for_light_polarised": {"across c": 3.944, "along c": 3.247}}, "structure": {"cell": {"a": 4.096, "c": 58.049}, "sites": [["Bi", "3a", 0, 0, 0], ["Bi", "3a", 0, 0, 0.1028], ["Bi", "3a", 0, 0, 0.5035], ["In", "3a", 0, 0, 0.6023], ["Se", "3a", 0, 0, 0.1972], ["Se", "3a", 0, 0, 0.2994], ["Se", "3a", 0, 0, 0.4089], ["Se", "3a", 0, 0, 0.6936], ["Se", "3a", 0, 0, 0.803], ["Se", "3a", 0, 0, 0.9136]], "relaxed_in": "r²SCAN+rVV10", "starting_structure": "a calculated one from the Materials Project"}, "ground_state": {"method": "r²SCAN+rVV10", "program": "dft", "energy_above_hull_meV_per_atom": 4, "magnetic_order": "none"}, "notes_on_the_results": {"notes": ["The electrons' response keeps r²SCAN's own gap, which is about 1.1 eV on its k-mesh, though a mesh can miss the band edges. The cell is clamped, as above its acoustic resonances, so the part that a piezoelectric strain adds is left out.", "An assumed error of 0.06 eV/Å² in the force constants could change the largest r by about 0.23 pm/V.", "An assumed error of 0.06 eV/Å² in the force constants could change the r in the largest n³r by about 0.24 pm/V."]}, "run_times": {"this_property": ["r²SCAN DFPT Raman tensors and χ⁽²⁾ with their ground state (10 atoms, 49 k-points, 784-point k-mesh for the density and further k-points of its own for the field's response): 46 min on 16 vCPUs (AMD EPYC).", "r²SCAN+rVV10 finite-difference Γ-point phonons with their ground state (10 atoms, 169 k-points): 2.1 min on 16 vCPUs (AMD EPYC).", "r²SCAN DFPT permittivity and Born charges with their ground state (10 atoms, 169 k-points, further k-points of its own for the field's response): 1.9 min on 16 vCPUs (AMD EPYC).", "Together these used 13 vCPU-hours."]}}